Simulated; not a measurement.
{"step": "HCO* → CO* + H*", "face": "NiSi₂(111)", "about": "Part of a network of reactions for the thermal atomic layer deposition of NiSi2 on itself. The slab was cut from the crystal at rev-vdW-DF2's lattice (a = 5.437 Å), and is 10.9 Å thick, with its lowest 50% of atoms held and Si outermost. In rev-vdW-DF2 it had the lowest surface energy of 18 endings of 9 low-index faces that aren't polar, each in its smallest cell, at chemical potentials midway between those of the film's equilibria with its two neighbouring solids. In rev-vdW-DF2's tests of this slab with Cl, CO and an adatom, a finer k-mesh than the energies' moved an energy of adsorption by up to 0.02 eV (2.5%), a wider cell (where the site was the same) by 0.009 eV (1.1%), and more held layers by 0.01 eV (1.2%), where the percentages are of those energies' mean size.", "method": "Plane-wave PAW DFT in our DFT code. rev-vdW-DF2 made the structures and vibrations, from starts that learned potentials proposed, and r²SCAN+rVV10, optB88-vdW and RPBE are single points on those structures. optB88-vdW is close kin to rev-vdW-DF2, so their agreement shows little, and RPBE has no dispersion, so it binds large fragments too weakly. A star marks what is adsorbed. Each fragment is alone in its cell on a clean face, where a film that grows is crowded and rough. Energies are electronic, with no zero-point energy unless they say so. The slab is Ni36Si72, with its lowest 54 atoms held, in a cell of 1.15 nm² by 27.5 Å, with a dipole correction. Its k-mesh is 2×2 shifted for structures and 3×3 shifted for energies, which are extrapolated from a Gaussian smearing of 0.2 eV. Each energy had a search for lower electronic states. rev-vdW-DF2's also tested for a magnet, and the other methods have spin only where it found one. Wavenumbers are with the slab held still, so by the reduced mass the stretch of a bond to one of its atoms is too low, by up to about half where that atom is much the lighter. Reactants and products are each at their lowest found, and apart, from runs that aren't among those timed here. Atoms count as bonded within 1.22 times the sum of their covalent radii plus 0.1 Å, and hollows of different stacking aren't told apart.", "search": "The learned potential PET-MAD began 18 scans and 40 guesses with the bonds half made, and refined the lowest, which it also tried at 24 other places. Another learned potential climbed from 32 copies of the lowest tops. DFT tried 4 of the lowest paths, and a lower one may exist. Moves between sites and conformers are taken to be faster than the step. One calculator jumped between all these structures, which is the likely cause of any warning on its trajectory's energy.", "known_errors": ["Against 15 barriers of small molecules on Ru, Rh, Ir and NiAl, derived from measurements (three are those of functionals that match molecular beams, one of them RPBE), the mean absolute error was 0.41 eV (46% of the mean size) in rev-vdW-DF2, 0.50 (55%) in r²SCAN+rVV10, 0.35 (39%) in optB88-vdW and 0.16 (18%) in RPBE. On average rev-vdW-DF2 put the 7 from the gas 0.56 eV (77%) too low, the 5 splittings on the surface 0.29 eV (31%) too low and the 3 recombinations 0.28 eV (22%) too high. In rev-vdW-DF2, 29 differences between them of over 0.2 eV (0.87 on average) were 58% off, and 86% had the right sign. So rev-vdW-DF2 missed our pass mark (0.2 eV and 25%, with differences under 50% off and 85% right in sign). RPBE met it. Trends between faces are barely tested. No measured case had a halogen, a precursor or a large ligand, or was on Mo or a silicide.", "A random 162 steps were searched again on PET-MAD alone, about three times as hard and from another seed. In rev-vdW-DF2 its top was over 0.1 eV lower (about 14% of a typical barrier) in 24, and that much higher in 11. Only 10 of the lower ones were converged saddles that lead to the products, and those were at most 0.5 eV lower.", "As a test of the program alone, VASP made r²SCAN+rVV10 single points on the same structures for 1099 steps of smaller fragments without spin. Its barriers differed from our DFT code's by a mean 0.004 eV (0.6% of their mean size), and by at most 0.03."], "outcome": "The top is a saddle that was converged on DFT's forces, with a negative curvature along its mode. DFT relaxations from its two sides gave the structures before and after it. Those could stop at 0.05 eV/Å, so either may be a shelf and no true minimum.", "top_above_the_reactants_eV": {"rev-vdW-DF2": 0.91, "r²SCAN+rVV10": 0.97, "optB88-vdW": 0.89, "RPBE": 0.68, "range": "0.29 eV, 34% of their mean size (0.08 eV without RPBE)"}, "reaction_energy_eV": {"rev-vdW-DF2": 0.52, "r²SCAN+rVV10": 0.45, "optB88-vdW": 0.47, "RPBE": 0.24, "range": "0.28 eV, 67% of their mean size (0.07 eV without RPBE)", "signs": "agree"}, "rates": {"about": "By transition-state theory, at kT/h over the highest in free energy of the top and the two sides, with no tunnelling, diffusion or count of equivalent paths. Where two fragments meet, a constant is per site, and is to be multiplied by both coverages. The adsorbate's atoms vibrate harmonically on a rigid slab, with imaginary modes and those under 50 cm⁻¹ raised to that, which understates the entropy of what is loosely bound.", "°C": [200, 300, 400], "forward": {"rev-vdW-DF2_zero_point_change_to_the_top_eV": -0.18, "rev-vdW-DF2_prefactor_over_the_top_at_300_°C_per_s": "1.6e+14", "log10_rate_constant_per_s": {"rev-vdW-DF2": [6.2, 7.8, 8.8], "r²SCAN+rVV10": [5.7, 7.3, 8.4], "optB88-vdW": [6.5, 8.0, 9.0], "RPBE": [8.8, 9.8, 10.6], "range": [3.1, 2.5, 2.2], "range_without_RPBE": [0.8, 0.7, 0.6]}}, "backward": {"rev-vdW-DF2_zero_point_change_to_the_top_eV": -0.07, "rev-vdW-DF2_prefactor_over_the_top_at_300_°C_per_s": "3.9e+12", "log10_rate_constant_per_s": {"rev-vdW-DF2": [9.1, 9.7, 10.2], "r²SCAN+rVV10": [7.7, 8.6, 9.2], "optB88-vdW": [8.8, 9.5, 10.0], "RPBE": [8.6, 9.3, 9.9], "range": [1.4, 1.1, 1.0], "range_without_RPBE": [1.4, 1.1, 1.0]}}}, "in_rev-vdW-DF2": {"apart": {"HCO*": "C to 1 Ni and 1 Si; O to 1 Si", "CO*": "C to 1 Si", "H*": "H to 1 Si"}, "along_the_path": {"before": {"eV_against_the_top_on_the_structures_mesh": -0.68, "parting_C1–H2_Å": 1.13, "bonded": "C to 1 Si"}, "top": {"eV_against_the_top_on_the_structures_mesh": 0.0, "parting_C1–H2_Å": 1.71, "bonded": "C to 1 Si; H to 1 Si"}, "after": {"eV_against_the_top_on_the_structures_mesh": -0.44, "parting_C1–H2_Å": 3.67, "bonded": "C to 1 Si; H to 1 Si"}}, "at_the_top": {"bonds_to_the_slab_Å": {"C1–Si(s)": [2.05], "H2–Si(s)": [1.64]}, "own_bonds_Å": {"C1–O3": 1.16}, "bader_charge_e": -0.8, "bader_charges_e": {"C1": 0.65, "H2": -0.38, "O3": -1.07}, "work_function_eV": {"clean": 4.74, "with_it": 4.89}, "largest_move_of_a_slab_atom_Å": 0.16, "wavenumbers_cm-1": "659i 41 127 227 320 360 651 1315 1875", "structure_Å": "C1 0.00 0.00 1.83; H2 0.85 -1.41 1.38; O3 -0.30 0.04 2.96; Si(s) -0.62 0.83 0.06; Si(s) 1.19 -2.30 0.05"}}, "run_times": ["a search for a fragment's poses with the learned potential PET-MAD (111 atoms): 469 s on 16 vCPUs (AMD EPYC).", "a search for a step's saddles with the learned potential PET-MAD (111 atoms): 1,265 s on 16 vCPUs (AMD EPYC).", "rev-vdW-DF2 search for a saddle and its ends in our DFT code, with the learned potential PET-MAD choosing the steps, 2 runs (111 atoms): 895 to 1,450 s each on 16 vCPUs (AMD EPYC).", "rev-vdW-DF2 relaxation of a slab in our DFT code (108 atoms): 33 s on 16 vCPUs (AMD EPYC).", "rev-vdW-DF2 single point on a slab in our DFT code, with a search for lower electronic states, 3 runs (108 to 111 atoms): 26 to 542 s each on 16 vCPUs (AMD EPYC).", "r²SCAN+rVV10 single point on a slab in our DFT code, with a search for lower electronic states, 2 runs (108 to 111 atoms): 128 to 238 s each on 16 vCPUs (AMD EPYC).", "optB88-vdW single point on a slab in our DFT code, with a search for lower electronic states, 2 runs (108 to 111 atoms): 47 to 66 s each on 16 vCPUs (AMD EPYC).", "RPBE single point on a slab in our DFT code, with a search for lower electronic states, 2 runs (108 to 111 atoms): 45 to 54 s each on 16 vCPUs (AMD EPYC).", "searches for saddles and their ends with a learned potential, and not DFT (111 atoms): 32 s on one shared H100.", "rev-vdW-DF2 force constants of an adsorbate by finite differences in our DFT code (111 atoms): 409 s on 16 vCPUs (AMD EPYC)."]}